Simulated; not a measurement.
{"formula": "Cs3Ta(O2)4", "space_group": "I-42m", "property": "large polarons", "method": {"name": "r²SCAN, by Fröhlich's model and Feynman's solution of it, from the band masses, the Born charges and the vibrations at Γ", "program": "dft", "known_error": "In our tests on six simple semiconductors and halides, the electrons' coupling lay within 20% of the value that follows from measurements in five (listed by Devreese, arXiv:cond-mat/0004497) and was half of it in CuCl (whose measured phonon we took from memory), and holes, edges of d or f bands and compounds of Pb, Bi or Po weren't tested."}, "notes": ["Spin–orbit coupling is left out. Where an edge is made of the levels of Ta, other than s levels, it can change that carrier's mass severalfold, and the other values change with the mass.", "Masses are in electron masses, at the polar phonons' energy from each band edge, and α is the Fröhlich coupling. The model leaves out short-range forces, which can trap a carrier whatever its α.", "Here k is in the reciprocal vectors of the cell that is given.", "The remaining notes are on the crystal's structure and ground state.", "In a wide-gap oxide of Ti, V, Nb, Ta, Mo or W, the gap in r²SCAN is typically 0 to 15% below the measured edge of absorption, by our tests."], "caution": "Some of these results are doubtful; see the notes after them.", "structure": {"cell": {"a": 7.435, "c": 8.292}, "sites": [["Cs", "2a", 0, 0, 0], ["Cs", "4d", 0, 0.5, 0.25], ["Ta", "2b", 0, 0, 0.5], ["O", "8i", 0.1294, 0.1294, 0.3227], ["O", "8i", 0.1953, 0.1953, 0.4821]], "relaxed_in": "r²SCAN", "starting_structure": "a calculated one from the Materials Project"}, "values": {"electron_frohlich_coupling": 6.77, "electron_polaron_binding_meV": null, "electron_polaron_mass_m_e": null, "hole_frohlich_coupling": 17.8, "hole_polaron_binding_meV": null, "hole_polaron_mass_m_e": null, "mean_longitudinal_polar_phonon_meV": 23}, "ground_state": {"method": "r²SCAN", "program": "dft", "energy_above_hull_meV_per_atom": 102, "magnetic_order": "none"}, "notes_on_the_results": {"notes": ["ε∞ is 2.76 and ε₀ is 8.01, and 1/ε∞ − 1/ε₀, as a mean over directions, is 0.237. The longitudinal polar modes that screen most lie between 8 and 69 meV. One mean stands for them only roughly.", "Electrons, at a point near k = (0, 0, 0.6): the conductivity mass is 1.1, and α uses ⟨√m⟩² = 1.2. Summed over the polar modes, α is 6.77, and with a mean phonon of 23 meV the length √(ħ/2mω) is 11.6 Å. The polaron is bound by 180 meV, and its mass is 26. With the band's anisotropy, the coupling is taken to add to the polaron's mass as α = 7.60 would in a round band. The polaron's binding and mass count as no value, since so strongly coupled a carrier may well trap itself and hop, which a large polaron's model doesn't describe.", "Holes, at the zone-boundary point k = (0.5, 0.5, 0.5): the conductivity mass is 7.1, and α uses ⟨√m⟩² = 7.5. Summed over the polar modes, α is 17.78, and with a mean phonon of 22 meV the length √(ħ/2mω) is 4.8 Å. The polaron is bound by 791 meV, and its mass is 32000. With the band's anisotropy, the coupling is taken to add to the polaron's mass as α = 22.29 would in a round band. By direction and band, the masses run from about 3.9 to 32 or more, so one mass stands for them only roughly. The polaron's binding and mass count as no value, since so strongly coupled a carrier may well trap itself and hop, which a large polaron's model doesn't describe."]}, "run_times": {"this_property": ["r²SCAN DFPT Γ-point phonons, permittivity and Born charges with their ground state (12 atoms, 45 k-points, further k-points of its own for the field's response): 51 s on 16 vCPUs (Intel Xeon).", "r²SCAN single point with band energies, 3 runs (12 atoms, 45 k-points): from 8 s (bands at 1 k-point) to 25 s (bands at 49 k-points) on 4 vCPUs (AMD EPYC), summing to 58 s.", "Together these used 17 vCPU-minutes."]}}